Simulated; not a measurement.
{"formula": "BiTa3O9", "space_group": "P2_1/m", "property": "pair of antisites", "of": {"defect": "Bi and Ta on each other's sites", "charge": 0}, "method": {"name": "r²SCAN supercell, relaxed in a fixed cell", "program": "dft", "known_error": "It wasn't checked against measurement; in our tests larger cells changed it by up to 0.52 eV, and may change it by more where the two atoms aren't neighbours or leave their sites."}, "notes": ["Two nearby atoms of unlike elements, from among Bi and Ta, were exchanged in a supercell of 104 atoms that repeats every 11.2 Å, and all atoms were relaxed in the fixed cell.", "Only the neutral defect was calculated, though in a crystal with a gap a charged one may cost less.", "An element's sites are numbered in the order in which the structure lists them.", "The values leave out spin–orbit coupling.", "The remaining notes are on the crystal's structure and ground state.", "With spin–orbit coupling a gap in r²SCAN is usually too narrow, so it needn't be nearer the real one than the gap without."], "values": {"energy_to_exchange_two_nearby_atoms_eV": 3.68}, "structure": {"cell": {"a": 5.393, "b": 7.545, "c": 8.25, "beta": 92.55}, "sites": [["Bi", "2e", 0.0409, 0.25, 0.438], ["Ta", "2a", 0, 0, 0], ["Ta", "4f", 0.4729, 0.0062, 0.6995], ["O", "2e", 0.087, 0.25, 0.9838], ["O", "2e", 0.3518, 0.25, 0.6601], ["O", "2e", 0.435, 0.25, 0.3122], ["O", "4f", 0.1573, 0.5563, 0.789], ["O", "4f", 0.2664, 0.537, 0.4681], ["O", "4f", 0.3176, 0.55, 0.1228]], "relaxed_in": "r²SCAN", "starting_structure": "a calculated one from the Alexandria database"}, "ground_state": {"method": "r²SCAN", "program": "dft", "energy_above_hull_meV_per_atom": 11, "magnetic_order": "none"}, "notes_on_the_results": {"notes": ["The cheapest pair is Bi–Ta2 (3.61 Å), whose exchange takes 3.68 eV.", "The mean distance to the atoms that were nearest to each site goes from 2.48 to 2.23 Å with Ta on Bi's site (8 O, which end at 1.85 to 2.90 Å) and from 1.96 to 2.29 Å with Bi on Ta2's site (5 O, which end at 2.10 to 2.47 Å). Those atoms are each site's nearest before the swap, and needn't be so afterwards. The distances that shorten by 0.4 Å or more, to under 3.6 Å, are 1 O–Ta from 2.43 to 1.85 Å, 1 O–Ta from 2.46 to 2.05 Å, 1 O–Ta from 3.65 to 3.05 Å, 1 Bi–O from 3.69 to 3.26 Å, 1 Bi–O from 3.81 to 3.37 Å, 1 O–O from 3.81 to 2.72 Å and 4 more, which may include new bonds. One O atom moves by 0.9 Å.", "The crystal's gap in r²SCAN is 3.42 eV, and the swap leaves 2.0 electrons in it, about 0.3 eV above the valence band.", "The swap is set against the supercell relaxed without it, which lies 0.05 eV under the undistorted crystal. A learned potential (PET-OMat) gave DFT its first guesses, and found no other low minimum by pushing the atoms around this pair, leaving aside any in which it goes back. Also relaxed: Bi–Ta2 (3.52 Å), 0.04 eV higher; Bi–Ta2 (3.49 Å), 0.26 eV higher; Bi–Ta1 (4.07 Å), 0.72 eV higher.", "The remaining notes are on the crystal's structure and ground state.", "Without spin–orbit coupling, a wide gap in r²SCAN of an oxide of Bi is typically within about 10% of the measured edge of absorption."]}, "run_times": {"this_property": ["The learned potential PET-OMat, relaxations of a supercell with an antisite pair (104 atoms, 4 defect positions): 95 s on 16 vCPUs (Intel Xeon).", "r²SCAN relaxation in a fixed cell, 5 runs (104 atoms, 9 k-points): from 68 s (8 steps) to 2.2 min (15 steps) on 16 vCPUs (AMD EPYC), summing to 7.8 min.", "r²SCAN single point, 11 runs (104 atoms): from 36 s (12 k-points) to 91 s (9 k-points, spin-polarised) on 16 vCPUs (AMD EPYC), summing to 13 min.", "r²SCAN single point, 2 runs (26 atoms): 15 s (36 k-points) and 19 s (48 k-points) on 4 vCPUs (AMD EPYC).", "Together these used 6.0 vCPU-hours.", "Its runs, timed or not, include those on the perfect crystal."]}}